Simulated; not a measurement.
{"formula": "C20H20MnN6O10", "space_group": "P-1", "property": "magnetocrystalline anisotropy and orbital moments", "method": {"name": "r²SCAN with spin–orbit coupling, in the projected form, by second variation", "program": "dft", "known_error": "On insulators with first-row d³ or high-spin d⁵ ions in our tests, it missed the measured anisotropy by up to 0.35 meV per magnetic atom. On eight of those in the DFT code, second variation missed by up to 0.13 meV, which was half of that crystal's measured value, and gave the wrong sign for one with a tiny anisotropy. r²SCAN has no unique form for spins that can tilt. On 60 random magnets with small cells, in the DFT code but with older PAW data and coarser k-meshes, the spin–orbit part in its multicollinear form, which we trust less, differed from the projected form's by a median of 21%, and had the other sign for 6. In the projected form, second variation came within 10% of self-consistent runs for 56 of the 58 of those that had both."}, "notes": ["These values belong to the calculated collinear order, which may well not be the real one, and another order would have others.", "The anisotropy is for 0 K, and includes the dipolar energy.", "The remaining notes are on the crystal's structure and ground state.", "Without a U, the gap in r²SCAN+rVV10 of a compound with moments on an open d shell can be several times too narrow.", "r²SCAN+rVV10 can choose the wrong magnetic order, or give one to a crystal that really has none."], "caution": "Some of these results are doubtful; see the notes after them.", "values": {"anisotropy_constant_MJ_per_m3": 0.0077, "anisotropy_energy_meV_per_magnetic_atom": 0.026, "easy_axis": "[1 −0.07 −0.10]", "hard_axis": "[0.53 −0.24 1]", "direction_is_clear_of_the_known_error": false, "spin_magnetisation_T": 0.11}, "structure": {"cell": {"a": 5.624, "b": 7.702, "c": 12.512, "alpha": 81.35, "beta": 91.63, "gamma": 88.82}, "sites": [["Mn", "1a", 0, 0, 0], ["C", "2i", 0.0593, 0.613, 0.1294], ["C", "2i", 0.1767, 1.004, 0.235], ["C", "2i", 0.2149, 0.8918, 0.4312], ["C", "2i", 0.2892, 0.5076, 0.8832], ["C", "2i", 0.2987, 0.3403, 0.9381], ["C", "2i", 0.3112, 0.8982, 0.3292], ["C", "2i", 0.3323, 0.8051, 0.523], ["C", "2i", 0.3535, 0.2803, 0.5908], ["C", "2i", 0.4506, 0.2772, 0.49], ["C", "2i", 0.4745, 0.1914, 0.6817], ["O", "2i", 0.0021, 0.9078, 0.7442], ["O", "2i", 0.1332, 0.443, 0.4055], ["O", "2i", 0.2492, 0.9974, 0.1403], ["O", "2i", 0.2993, 0.9094, 0.9102], ["O", "2i", 0.3936, 0.3427, 0.3046], ["N", "2i", 0.0616, 0.5345, 0.8413], ["N", "2i", 0.0794, 0.266, 0.9299], ["N", "2i", 0.3168, 0.3608, 0.3934], ["H", "2i", -0.004, 0.648, 0.7972], ["H", "2i", 0.0449, 0.9576, 0.4354], ["H", "2i", 0.2431, 0.6276, 0.1524], ["H", "2i", 0.1863, 0.3497, 0.5968], ["H", "2i", 0.212, 0.9012, 0.8414], ["H", "2i", 0.2603, 0.8024, 0.6026], ["H", "2i", 0.4195, 0.6079, 0.871], ["H", "2i", 0.4467, 0.2692, 0.9822], ["H", "2i", 0.4527, 0.9623, 0.8915], ["H", "2i", 0.4012, 0.1919, 0.7608]], "relaxed_in": "r²SCAN+rVV10", "starting_structure": "a measured one from the Crystallography Open Database"}, "ground_state": {"method": "r²SCAN+rVV10", "program": "dft", "energy_above_hull_meV_per_atom": 298, "magnetic_order": "ferromagnetic", "kind_of_order_is_decided_in_this_method": false}, "notes_on_the_results": {"notes": ["Spin–orbit coupling is added to the collinear state by second variation. In r²SCAN the spin moments within atomic spheres are Mn 4.21 μB. Without spin–orbit coupling, and on a rough k-mesh, the gap is about 0.3 eV.", "The easiest direction comes out as [1 −0.07 −0.10]. Spins along [0.13 1 −0.02] cost 0.0258 meV per magnetic atom more, and along [0.53 −0.24 1], the hardest, 0.0463. The barrier between the first two is K = 0.0077 MJ/m³. K is less than semilocal functionals usually miss by in an insulator, so which direction is easier isn't settled.", "In meV per magnetic atom, the energy along [0.13 1 −0.02] less that along [1 −0.07 −0.10] is made of +0.0111 from spin–orbit coupling in second variation and +0.0147 from the dipolar fields between the atoms (without a sample's shape). Half the change in each element's spin–orbit energy is Mn +0.0168, C −0.0002, O −0.0054, N −0.0004, H +0.0000. That splits what two elements cause together equally between them, and would add up to the first part if second order were exact.", "Orbital moments projected on orthogonalised (Löwdin) atomic orbitals are all under 0.002 μB.", "The anisotropy field 2|K|/M would be 0.178 T and the hardness 0.90, but no field, magnetic hardness or energy product is given as a value, since K's sign isn't settled.", "The dipolar part is summed over the spin density of the run without spin–orbit coupling. It leaves out each atom's field on itself, taking an atom to be all the points that lie nearest to it. With touching spheres as the atoms, it would be +0.0153 meV per magnetic atom, in place of +0.0147.", "In its projected form, r²SCAN sees the spin density only along the direction that is being tested, so a tilt of the spins away from that direction has no exchange field.", "The finest k-mesh has 256 points, with a smearing of 0.05 eV. The directions are compared by their free energies at that smearing. The PAW data and the cutoff, of 594 eV, are the defaults of the DFT code.", "The remaining notes are on the crystal's structure and ground state.", "Its volume ends 7% smaller than in the measured structure from which it began. The calculation leaves out thermal and zero-point expansion.", "The magnetic order is undecided, since the lowest states are too close to rank with confidence."]}, "run_times": {"this_property": ["r²SCAN single point (57 atoms, 32 k-points, spin-polarised): 30 s on 8 vCPUs (Intel Xeon).", "NumPy and SciPy, dipolar sum over the spin density: 58 s on 8 vCPUs (Intel Xeon).", "r²SCAN single point with force-theorem magnetic anisotropy, continued from the converged state, 2 runs (57 atoms, 32 k-points, spin-polarised): 4.2 min and 5.9 min (256-point k-mesh for the non-self-consistent bands) on 8 vCPUs (Intel Xeon).", "Together these used 93 vCPU-minutes."]}}